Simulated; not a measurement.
{"formula": "Na2Ba2UO2S4", "space_group": "P-1", "property": "point defect", "of": {"defect": "O vacancy"}, "method": {"name": "r²SCAN supercell at one k-point, searched from several starting structures in PBEsol, corrected for its size, and set against HSE06's band edges", "program": "VASP 6.6.1, with our DFT code for the band edges and the permittivity, and pydefect 0.10.1 for the correction", "known_error": "Seven anion vacancies' levels were 0.6 eV from measured ones on average; formation energies were 0.5 eV off for Schottky and Frenkel pairs, nearly all in halides, and a like calculation of neutral oxygen vacancies was 0.8 eV off."}, "notes": ["Charges from +2 to 0 were calculated, in a supercell of 55 atoms whose images lie 10.6 Å apart. There, at one mean-value k-point, away from Γ, VASP relaxed five defect structures with PBEsol, and then, with r²SCAN, the best at each charge that the defect held. A relaxation stops, often at its first step in the second functional, once it is predicted to gain under 4 meV more in the first or 8 meV in the second, and that gain is counted. One that runs out of steps may have up to 50 meV left. The size correction (after Kumagai and Oba) uses a static permittivity of 10.6 to 15.3 by axis.", "The remaining notes are on the crystal's structure and ground state.", "The gap in r²SCAN is typically 20 to 30% too narrow, by our tests."], "caution": "Some of these results are doubtful; see the notes after them.", "values": {"host_band_gap_eV": 2.56, "stable_charges": [2, 1, 0], "further_charges_may_be_stable": true, "transition_levels": [{"charges": "+2/+1", "above_valence_band_eV": 0.46, "below_conduction_band_eV": 2.09}, {"charges": "+1/0", "above_valence_band_eV": 1.48, "below_conduction_band_eV": 1.08}], "formation_energy_with_fermi_level_at_valence_band_top_eV": {"+2": -0.34, "+1": 0.12, "0": 1.6}, "formation_energy_with_fermi_level_in_mid_gap_eV": 1.4, "growth_for_these_energies": {"favours_the_defect": "most", "chemical_potentials_from_elements_at_0_K_eV": {"O": -3.17}, "in_equilibrium_with": ["solid BaS from the Materials Project", "solid Na₂S from the Materials Project", "solid NaUO₃ from the Materials Project", "solid NaBa₃US₆ (structure by analogy)"]}, "opposite_growth": {"chemical_potentials_from_elements_at_0_K_eV": {"O": -2.41}, "in_equilibrium_with": ["solid NaUO₃ from the Materials Project", "solid BaSO₄ from the Materials Project", "solid Na₃US₄ from Alexandria"], "adds_to_formation_energy_eV": 0.75}, "unpaired_electrons": {"+2": 0, "+1": 1, "0": 2}, "capture_of_a_carrier": {"charge_before": 0, "captures": "hole", "zero_phonon_line_eV": 1.48, "relaxation_energy_eV": 0.5, "mean_phonon_energy_meV": 43, "huang_rhys_factor": 11.7, "classical_barrier_to_nonradiative_capture_eV": 0.47, "emission_peak_if_radiative_eV": 0.98, "emission_width_at_300_K_eV": 0.42}}, "structure": {"cell": {"a": 6.394, "b": 6.744, "c": 6.793, "alpha": 81.21, "beta": 67.13, "gamma": 72.77}, "sites": [["Na", "2i", 0.1291, 0.4063, 0.2104], ["Ba", "2i", 0.4187, 0.8095, 0.3247], ["U", "1a", 0, 0, 0], ["O", "2i", 0.2353, 0.0845, 0.0445], ["S", "2i", 0.1016, 0.1988, 0.6177], ["S", "2i", 0.319, 0.6576, 0.8196]], "relaxed_in": "r²SCAN", "starting_structure": "a measured one from the Crystallography Open Database"}, "ground_state": {"method": "r²SCAN", "program": "our DFT code", "energy_above_hull_meV_per_atom": 0, "magnetic_order": "none"}, "notes_on_the_results": {"notes": ["Aligned by the mean electrostatic potential, HSE06's valence-band top lies 0.34 eV below r²SCAN's, and its conduction-band bottom 0.79 eV above r²SCAN's, whose gap is 1.42 eV with the supercell's settings. These values leave out spin–orbit coupling, which narrows the ground state's gap by 0.07 eV. Unless it is said below, a deep level stays put while those edges move, so its depth changes by that edge's shift.", "At a charge of +2, its nearest U (at first 1.90 Å away) moves about 0.05 Å outwards. At a charge of +1, with one unpaired electron and 87% of the atoms' spin on one U, its nearest U (at first 1.90 Å away) moves about 0.1 Å outwards. At a charge of 0, with two unpaired electrons and 88% of the atoms' spin on one U, its nearest U (at first 1.90 Å away) moves about 0.1 Å outwards.", "At a charge of 0 the defect can capture a hole from the valence-band top, which frees 1.48 eV. The atoms then move, by 2.5 amu^½ Å in mass-weighted distance, and give 0.50 eV to phonons, so the emission peaks at 0.98 eV. Of that relaxation, 0.23 eV is the correction for the cell's size, mostly for the ions' polarisation beyond it. The motion and its forces are only those within the cell. By the forces that set off that motion, the phonons' mean energy is 43 meV, and so the Huang–Rhys factor is 12. That makes the band 0.35 eV wide at half its height in the cold, and 0.42 eV at 300 K. The two states' parabolas cross 0.47 eV up, which is the classical barrier to capture without light. Any error in HSE06's gap passes into these energies. Stiff modes rule the phonons' mean energy, so the Huang–Rhys factor is a lower bound. The hole is taken from its band's edge, though by this method it first traps itself in this crystal, by 0.33 eV, which would lower the zero-phonon line by as much. In our tests in GaN, this method's emission peaks were 0.15 to 0.9 eV too low.", "Much of the conduction-band bottom lies on U, whose 5f levels r²SCAN misplaces, so the defect's levels are less sure than usual. No run was made at a negative charge, since the search stops where PBEsol shows no level of the defect's own for more electrons, so such a state isn't ruled out.", "O₂ is taken as no richer than at 1000 K and 1 bar, and all else is at 0 K. With the Fermi level less than 0.17 eV above the valence-band top its energy is below zero, so it would form until it had pushed the Fermi level back.", "By this method, the last hole at a charge of +2 is bound hardly more deeply, if at all, than one that traps itself in the perfect crystal, which gains 0.33 eV with its self-interaction avoided. So it may belong or pass to the host, and that charge may not be stable. Each charge's spin was chosen at a k-point that splits degenerate levels, and in PBEsol unless another came close there, so a higher one may be the true one. HSE06 often makes so wide a gap too narrow, by a few tenths of an eV or, in the widest, by over 2 eV, so levels may lie further from one edge or both than is given, and one just inside the true gap may be missed. The edges' error also passes into the formation energies of charged states, and of those with a shallow or localised carrier."]}, "run_times": {"this_property": ["Our DFT code, r²SCAN single point (11 atoms, 36 k-points): 7 s on 4 vCPUs (AMD EPYC).", "Our DFT code, HSE06 single point with band energies (11 atoms, 75 k-points, bands at 4 k-points): 3.0 min on 32 vCPUs (AMD EPYC).", "Our DFT code, r²SCAN single point with band energies (11 atoms, 80 k-points, bands at 4 k-points): 20 s on 4 vCPUs (AMD EPYC).", "Our DFT code, r²SCAN DFPT Γ-point phonons, permittivity and Born charges with their ground state (11 atoms, 120 k-points, 288-point k-mesh for the field's response in a reduced basis, 8×8×8 k-mesh for the sum of the electric susceptibility): 7.3 min on 16 vCPUs (AMD EPYC).", "pydefect, finite-size charge corrections, 7 runs: 2 to 3 s each on 4 vCPUs, summing to 16 s.", "Its runs, timed or not, include those on the perfect crystal, and any on an element, but not those behind its hull of competing phases."]}}